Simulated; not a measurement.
{"formula": "CaB2C", "space_group": "P4_2/mbc", "property": "electric field gradients and quadrupole couplings", "method": {"name": "r²SCAN", "program": "dft", "known_error": "In our tests on 74 crystals, 83 quadrupole couplings of various elements lay typically 10% from the measured ones, and within 25% four times in five, though small ones can be far off."}, "notes": ["The gradients are for atoms at rest. Vzz is the tensor's principal value of largest size. A coupling is the size of eQVzz/h, for the isotope's tabulated quadrupole moment Q (Stone, IAEA, INDC(NDS)-0833, 2021). A site's number counts its element's sites in the structure's order."], "caution": "Some of these results are doubtful; see the notes after them.", "values": {"sites": {"Ca": {"Vzz_1e21_V_per_m2": -1.54, "asymmetry": 0.71, "isotope": "43Ca", "quadrupole_coupling_size_MHz": 1.52, "highest_NQR_line_MHz": 0.309}, "B1": {"Vzz_1e21_V_per_m2": 2.25, "asymmetry": 0.04, "Vzz_axis": "along c", "isotope": "11B", "quadrupole_coupling_size_MHz": 2.21, "highest_NQR_line_MHz": 1.1}, "B2": {"Vzz_1e21_V_per_m2": 1.66, "asymmetry": 0.13, "Vzz_axis": "along c", "isotope": "11B", "quadrupole_coupling_size_MHz": 1.63, "highest_NQR_line_MHz": 0.818}, "C": {"Vzz_1e21_V_per_m2": 3.49, "asymmetry": 0.03}}}, "structure": {"cell": {"a": 6.757, "c": 7.749}, "sites": [["Ca", "8g", 0.1853, 0.6853, 0.25], ["B", "8h", 0.0352, 0.1502, 0], ["B", "8h", 0.0977, 0.4045, 0], ["C", "8h", 0.1766, 0.959, 0]], "relaxed_in": "r²SCAN", "starting_structure": "a calculated one from the Alexandria database"}, "ground_state": {"method": "r²SCAN", "program": "dft", "energy_above_hull_meV_per_atom": 68, "magnetic_order": "none"}, "notes_on_the_results": {"notes": ["By Löwdin's projections, B1's p orbital along the axis of Vzz holds 0.67 electrons, and the two across it 0.83 each on average; B2's p orbital along the axis of Vzz holds 0.79 electrons, and the two across it 0.89 each on average. These counts move charge from anions to cations, so they compare only between sites with like neighbours, and to about 0.03 electron. In our tests an imbalance of under 0.2 electron followed the gradient poorly.", "At Ca and C, a coarser mesh of k-points may change the gradient by up to a quarter, or by 0.04 × 10²¹ V/m² where it is small."]}, "run_times": {"this_property": ["r²SCAN single point with electric field gradients, 2 runs (32 atoms): 6 s (150 k-points) and 8 s (288 k-points) on 16 vCPUs (AMD EPYC).", "r²SCAN single point (32 atoms, 256 k-points): 12 s on 16 vCPUs (AMD EPYC).", "Together these used 6.9 vCPU-minutes."]}}